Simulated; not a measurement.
{"formula": "BaDy2MnO5", "space_group": "Pnma", "property": "band gap and magnetic moments under pressure", "method": {"name": "r²SCAN+U (U = 1.7 eV on Mn), from cells of slightly less and more volume with the shape and atoms relaxed, at 0 K", "program": "our DFT code", "known_error": "In our tests of r²SCAN on nine mostly stiff crystals without moments, the gap's dE/d ln V was on average 1.0 eV from the measured one and its dE/dP 7 meV per GPa, though a soft crystal's error per GPa can be many times that, and those tests say nothing of a magnet's slopes; none of those tests used our PAW files with 4f in the core."}, "notes": ["With 4f held in the core, the band edges are those of the other electrons, and the real crystal may have a 4f level between them.", "The remaining notes are on the crystal's structure and ground state.", "Dy is calculated as trivalent, with its 4f electrons held in the core, so their moment and levels are left out. Its PAW file is pslibrary's, regenerated with an added f projector that was set by agreement with VASP.", "In our tests on oxides of divalent Mn or Ni, the gap in r²SCAN with a U was mostly too narrow, by up to 1.8 eV.", "r²SCAN+U can choose the wrong magnetic order, or give one to a crystal that really has none."], "values": {"gap_slope_with_pressure_meV_per_GPa": -28.2, "gap_slope_with_log_volume_eV": 3.78, "least_direct_gap_slope_with_log_volume_eV": 3.82, "log_moment_slope_with_log_volume": 0.04, "hydrostatic_bulk_modulus_GPa": 134}, "structure": {"cell": {"a": 12.4, "b": 5.75, "c": 7.126}, "sites": [["Ba", "4c", 0.1006, 0.25, 0.0819], ["Dy", "4c", 0.2066, 0.25, 0.6243], ["Dy", "4c", 0.4257, 0.25, 0.9012], ["Mn", "4c", 0.3479, 0.25, 0.3087], ["O", "4c", 0.3989, 0.25, 0.5786], ["O", "8d", 0.0649, 0.4991, 0.6639], ["O", "8d", 0.2243, -0.0007, 0.3624]], "relaxed_in": "r²SCAN+U (U = 1.7 eV on Mn)", "starting_structure": "a measured one from the Crystallography Open Database"}, "ground_state": {"method": "r²SCAN+U", "program": "our DFT code", "energy_above_hull_meV_per_atom": 0, "band_gap_eV": 1.95, "magnetic_order_without_4f_moments": "antiferromagnetic"}, "notes_on_the_results": {"notes": ["With 2% less and more volume (steps of 0.02 in ln V), and the shape and atoms relaxed, in the same magnetic order, the pressure changes by +2.79 and −2.57 GPa, which is a bulk modulus of 134 GPa. Each 1% of volume changes a by 0.29%, b by 0.28% and c by 0.43%.", "The r²SCAN+U gap changes by −77 meV when squeezed and by +75 meV when stretched, so dE/d ln V is 3.78 eV and dE/dP is −28.2 meV per GPa.", "The least direct gap changes by −78 meV when squeezed and by +75 meV when stretched, so its dE/d ln V is 3.82 eV and its dE/dP is −28.5 meV per GPa.", "The integral of the spin density's size, which is 0.56 μB per atom, changes by −0.08% when squeezed and by +0.08% when stretched, so d ln m/d ln V is 0.04.", "The remaining notes are on the crystal's structure and ground state.", "In rougher runs, whose k-points may differ, another magnetic order lies level with the one that is given, and has a gap in r²SCAN+U that is about 0.3 eV wider."]}, "run_times": {"this_property": ["Our DFT code, r²SCAN+U relaxation in a fixed cell, 6 runs (36 atoms, 80 k-points, spin-polarised): from 74 s (3 steps) to 3.6 min (5 steps) on 16 vCPUs, summing to 16 min.", "Our DFT code, r²SCAN+U single point with band energies, 3 runs (36 atoms, 80 k-points, bands at 25 k-points, spin-polarised): 91 s to 2.1 min each on 16 vCPUs (Intel Xeon), summing to 5.6 min.", "Together these used 5.7 vCPU-hours."]}}